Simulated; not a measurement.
{"formula": "CsNp2F8", "space_group": "C2/m", "property": "Mössbauer parameters", "of": {"nucleus": "237Np"}, "method": {"name": "r²SCAN", "program": "dft", "known_error": "In our tests its isomer shifts missed 6 measured ones by 6 mm/s on average, of a range of 92."}, "notes": ["The parameters are for atoms at rest. They are calculated with harder PAW data than usual. Velocities are for the γ ray of 59.54 keV. They are calculated without the U, on the structure and in the magnetic order that r²SCAN+U gave. The coupling is eQVzz, for the ground level's tabulated quadrupole moment Q of +3886 mb (Stone, IAEA, INDC(NDS)-0833, 2021).", "The isomer shift is against NpAl₂, from the density at the nucleus by a straight line that is fitted to the measured shifts of 6 sites. So few sites, of which only one is in a metal, make the known error itself unsure. The one of Np(VI) was missed by 16 mm/s when it was left out of the fit. We haven't compared this nucleus's calculated couplings with measured ones.", "Spin–orbit coupling is left out, which can move the gradients at and beside Np. In our tests it moved some heavy elements' by next to nothing, and Bi's in Bi₂Se₃ by over half.", "The gradients are those of the magnetic state, whose order, uneven filling of the orbitals or slight distortion can give a site a gradient or an asymmetry that the structure's symmetry forbids.", "The remaining notes are on the crystal's structure and ground state.", "The ground state's moments on neptunium are the spins alone, without the orbital moments that spin–orbit coupling brings. The real moments on neptunium, and their order, may be quite different, or they may vanish.", "r²SCAN+U can choose the wrong magnetic order, or give one to a crystal that really has none."], "caution": "The crystal's structure or ground state is in some doubt; see the notes after the results.", "structure": {"cell": {"a": 7.266, "b": 11.243, "c": 4.523, "beta": 98.07}, "sites": [["Cs", "2a", 0, 0, 0], ["Np", "4h", 0, 0.3242, 0.5], ["F", "4g", 0, 0.2751, 0], ["F", "4i", 0.4064, 0, 0.2458], ["F", "8j", 0.1894, 0.1508, 0.5647]], "relaxed_in": "r²SCAN+U (U = 1 eV on Np)", "starting_structure": "a calculated one from the Alexandria database"}, "values": {"sites": {"Np": {"isomer_shift_mm_per_s": 15, "quadrupole_coupling_mm_per_s": null}}}, "ground_state": {"method": "r²SCAN+U", "program": "dft", "energy_above_hull_meV_per_atom": 12, "magnetic_order": "ferromagnetic", "kind_of_order_is_decided_in_this_method": false}, "notes_on_the_results": {"notes": ["At Np the calculation gives a quadrupole coupling eQVzz of +33.28 mm/s, from Vzz = +17.0 at 39° to its shortest bond (to F) and η = 0.28, with Vzz in 10²¹ V/m².", "No quadrupole coupling is given as a value, since the f shell may be partly filled, and this calculation can't be relied on for which of its orbitals are filled.", "No hyperfine field is given, since at Np it usually comes mostly from the 5f electrons' orbital moment, which needs spin–orbit coupling.", "The remaining notes are on the crystal's structure and ground state.", "The magnetic order is undecided, since the lowest states are too close to rank with confidence.", "An order of the f orbitals strains the crystal by up to 0.2% and shifts atoms by up to 0.02 Å, which is averaged out in the structure that is given.", "The electrons with a U may settle in several states, and this is the lowest that a search found in this cell.", "The ground state's Fermi level lies about 0.1 eV above a gap of about 0.9 eV, with 1 electron between them for every 11 atoms, and about 0.1 eV below a gap of about 1.5 eV, with 1 hole between them for every 11 atoms.", "The crystal comes out as a metal with its U, which suits insulators: a U favours moments, and an order of charges or orbitals that would open a gap can be missed."]}, "run_times": {"this_property": ["r²SCAN single point (11 atoms, 60 k-points, spin-polarised): 91 s on 4 vCPUs (Intel Xeon).", "r²SCAN single point (11 atoms, 528 k-points, spin-polarised): 1.7 min on 16 vCPUs (AMD EPYC).", "r²SCAN single point with electric field gradients, 2 runs (11 atoms, spin-polarised, 800 eV cutoff): 6.2 min (1,120 k-points) and 7.0 min (528 k-points) on 16 vCPUs.", "Together these used 4.1 vCPU-hours."]}}